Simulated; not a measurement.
{"formula": "NiIr2O6", "space_group": "P321", "property": "plasma frequency and Fermi velocity", "method": {"name": "r²SCAN+U (U = 2.4 eV on Ni)", "program": "The DFT code and BoltzTraP2 26.3.1", "known_error": "In our tests on 28 metals, its plasma frequencies missed the measured ones by 13% in the median and were mostly too high, most of all in the magnets Fe and FeSn, at 1.7 and 2.6 times the measured."}, "notes": ["BoltzTraP2 interpolated the bands from 255 irreducible k-points. The sums over the Fermi surface are at 300 K, without spin–orbit coupling. The plasma frequency is Drude's, unscreened. All electrons are taken to have one mean free path λ, which isn't calculated. Correlations that make electrons heavier are left out.", "These figures depend on the U, and this method can leave a real Mott insulator metallic.", "These are the figures of the magnetic order that is given, and can change much with that order.", "The remaining notes are on the crystal's structure and ground state.", "The magnetic orders were compared without spin–orbit coupling, which is strong on Ir, and can change which is lowest.", "r²SCAN+U can choose the wrong magnetic order, or give one to a crystal that really has none."], "caution": "The crystal's structure or ground state is in some doubt; see the notes after the results.", "structure": {"cell": {"a": 8.576, "c": 4.277}, "sites": [["Ni", "1a", 0, 0, 0], ["Ni", "2d", "1/3", "2/3", 0.4949], ["Ir", "3e", 0.3463, 0, 0], ["Ir", "3f", 0.6803, 0, 0.5], ["O", "6g", 0.1039, 0.2223, 0.2415], ["O", "6g", 0.1105, 0.5695, 0.2488], ["O", "6g", 0.2161, 0.4434, 0.741]], "relaxed_in": "r²SCAN+U (U = 2.4 eV on Ni)", "starting_structure": "a calculated one from the Alexandria database"}, "values": {"plasma_frequency_eV": 1.39, "rms_fermi_velocity_1e5_m_per_s": 1.24, "resistivity_times_mean_free_path_1e-16_ohm_m2": 38.5, "lowest_plasma_frequency_eV": 1.21, "highest_plasma_frequency_eV": 1.69, "resistivity_times_mean_free_path_along_best_axis_1e-16_ohm_m2": 28.7, "resistivity_times_mean_free_path_along_worst_axis_1e-16_ohm_m2": 46.3, "spin_polarisation_of_current_percent": -61}, "ground_state": {"method": "r²SCAN+U", "program": "dft", "energy_above_hull_meV_per_atom": 77, "magnetic_order": "ferrimagnetic"}, "notes_on_the_results": {"notes": ["The plasma frequency is 1.21 eV in the ab plane and 1.69 along c, with a root mean square of 1.39.", "The resistivity times λ is 46.3 × 10⁻¹⁶ Ω m² in the ab plane and 28.7 along c, with a harmonic mean of 38.5.", "The mean plasma frequency is 0.61 eV for the majority spin and 1.25 eV for the minority spin, which add in squares. In these sums the two spins have 0.30 and 0.18 states per eV and atom, with root-mean-square velocities of 0.69 and 1.81 × 10⁵ m/s. With one relaxation time, the current's spin polarisation is 61%, in favour of the minority spin.", "The remaining notes are on the crystal's structure and ground state.", "The crystal lies 77 meV per atom above another structure of this formula, one built by analogy with a form of NiSb₂O₆, in space group P4_2/mnm.", "The crystal comes out as a metal with its U, which suits insulators: a U favours moments, and an order of charges or orbitals that would open a gap can be missed.", "Spin–orbit coupling takes the ground state's density of states at the Fermi level from 0.45 to 0.61 per eV per atom. So large a change may come from a sharp peak, and is then unreliable."]}, "run_times": {"this_property": ["r²SCAN+U single point with band energies, 5 runs (27 atoms, 360 k-points, spin-polarised): from 68 s (bands at 44 k-points) to 3.4 min (bands at 320 k-points) on 16 vCPUs (AMD EPYC), summing to 11 min.", "BoltzTraP2, band interpolation and Boltzmann transport, 3 runs (27 atoms, 16 bands): from 5 s (44 irreducible k-points) to 6 s (255 irreducible k-points) on 4 vCPUs (Intel Xeon), summing to 16 s.", "Together these used 3.0 vCPU-hours."]}}